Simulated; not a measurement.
{"material": "amorphous Zr₀.₉La₀.₁O₁.₉₅ on SiGe", "family": "amorphous insulators on silicon, germanium and other cubic channels", "design": {"channel": "SiGe", "host": "Zr", "guest": "La", "share": 0.1, "nitrogen": 0}, "what": "one cell of amorphous Zr₀.₉La₀.₁O₁.₉₅", "formula": "La4Zr31O68", "method": "Quenched from the melt with the learned potential PET-MAD, which also gave the vibrations, and relaxed with its cell in r²SCAN (our DFT code). The gap with vibrations is from one snapshot, so its difference from the gap at rest is noisy. A gap is at Γ. It passes over one filled level for every 20 anions, and up to as many empty ones that are spread over fewer than ten atoms. The optical permittivity is from r²SCAN in VASP.", "check_against_measurements": {"summary": "This method failed its check, against internal photoemission from one group on 12 channels and photoemission from seven groups on silicon. Between channels, a change in the insulator's conduction edge over the channel's valence edge was 0.68 eV off (root mean square), where 0.5 was allowed and predicting no change gives 0.70. A change of insulator was 0.69 eV off for electrons, against 0.64, and 0.87 for holes, against 0.92. Without silica, both were about twice as far off as predicting no change. Against internal photoemission, the conduction edges of insulators other than silica lay 0.5 eV too low on silicon, on average, and 0.5 eV too high on germanium. Barriers for holes were 0.7 eV too high on average, and Al₂O₃'s and HfO₂'s on silicon 0.9 to 2.3 eV too high. Nine of the alloy channels weren't compared, SiGe among them. The channel's gap, which the barrier for electrons subtracts, is unchecked, as are the density, the permittivity and the bonds.", "properties": {}}, "caveats": ["By our own rule, a cell is partly crystallised if its cations' strongest Bragg peak is over half a perfect crystal's. Glassy ones have 0.15 to 0.4 of it, and some lie between.", "The hybrid's gaps of these glasses can miss those of real films by about 2 eV either way. Silica's is 9.9 eV against a measured 8.9 (Afanas'ev and Stesmans, 2000)."], "quench_ps": 13.8, "partly_crystallised": false, "density_g_cm3": 5.318, "optical_permittivity_zz": 4.397, "gap_ev": {"r2scan": 4.241, "hse06": 5.305, "dielectric_dependent_pbe0": 5.856, "dielectric_dependent_pbe0_with_vibrations": 5.543}, "cations": {"La": {"anions_around": 7.5, "median_bond_angstrom": 2.532}, "Zr": {"anions_around": 6.419, "median_bond_angstrom": 2.127}}, "largest_force_left_ev_angstrom": 0.058, "structure_from_learned_potential": {"lattice_angstrom": [[11.165, 0.0, 0.0], [0.0, 11.165, 0.0], [0.0, 0.0, 11.165]], "sites_fractional": [["O", 0.2257, 0.8916, 0.9285], ["Zr", 0.913, 0.5446, 0.9958], ["Zr", 0.2359, 0.049, 0.5622], ["Zr", 0.6788, 0.876, 0.6334], ["O", 0.9467, 0.6289, 0.2984], ["O", 0.0466, 0.9006, 0.2161], ["O", 0.3076, 0.1928, 0.6467], ["Zr", 0.0592, 0.3, 0.0597], ["Zr", 0.956, 0.8776, 0.5862], ["Zr", 0.7887, 0.5846, 0.6985], ["O", 0.7738, 0.9261, 0.2163], ["O", 0.5243, 0.3857, 0.6366], ["Zr", 0.2946, 0.2774, 0.8186], ["Zr", 0.1125, 0.0888, 0.2648], ["O", 0.9284, 0.7328, 0.0767], ["O", 0.6509, 0.2341, 0.0055], ["O", 0.0977, 0.1201, 0.0922], ["O", 0.854, 0.9665, 0.7473], ["Zr", 0.5332, 0.727, 0.3892], ["O", 0.7286, 0.9741, 0.9916], ["Zr", 0.1097, 0.8149, 0.054], ["La", 0.7391, 0.096, 0.3462], ["O", 0.4621, 0.5687, 0.5017], ["O", 0.0561, 0.4916, 0.1139], ["O", 0.4848, 0.0355, 0.1522], ["O", 0.1656, 0.1885, 0.4464], ["O", 0.988, 0.9138, 0.948], ["Zr", 0.9453, 0.3367, 0.7815], ["O", 0.9352, 0.4234, 0.3718], ["Zr", 0.2222, 0.7641, 0.7746], ["O", 0.2067, 0.9709, 0.3924], ["O", 0.1726, 0.6895, 0.1844], ["Zr", 0.8913, 0.7992, 0.2637], ["O", 0.2661, 0.9217, 0.1665], ["O", 0.6647, 0.2168, 0.5319], ["O", 0.1533, 0.6797, 0.9287], ["O", 0.5866, 0.555, 0.3159], ["Zr", 0.7918, 0.5435, 0.3506], ["O", 0.8712, 0.3634, 0.0495], ["O", 0.1502, 0.6427, 0.4232], ["O", 0.5229, 0.7543, 0.2009], ["O", 0.5572, 0.7849, 0.5552], ["Zr", 0.1061, 0.5686, 0.582], ["O", 0.441, 0.2987, 0.4288], ["O", 0.6108, 0.0432, 0.6714], ["O", 0.2719, 0.4578, 0.249], ["La", 0.2712, 0.5304, 0.0304], ["O", 0.9546, 0.4978, 0.6538], ["O", 0.3621, 0.8035, 0.3707], ["La", 0.5946, 0.3706, 0.8606], ["O", 0.7005, 0.3549, 0.3269], ["O", 0.1191, 0.2707, 0.7603], ["Zr", 0.7955, 0.1391, 0.9825], ["O", 0.8702, 0.6672, 0.8537], ["O", 0.075, 0.7452, 0.6569], ["O", 0.9956, 0.832, 0.4193], ["O", 0.9144, 0.2491, 0.6077], ["O", 0.7742, 0.2207, 0.8027], ["O", 0.6005, 0.5877, 0.7624], ["Zr", 0.0057, 0.2778, 0.453], ["O", 0.0964, 0.2949, 0.251], ["O", 0.7282, 0.5159, 0.5264], ["O", 0.0274, 0.4461, 0.8992], ["O", 0.3992, 0.7214, 0.7695], ["O", 0.6792, 0.7402, 0.026], ["Zr", 0.8285, 0.8331, 0.9184], ["Zr", 0.3962, 0.9876, 0.319], ["Zr", 0.2803, 0.3076, 0.3493], ["Zr", 0.093, 0.5102, 0.2913], ["O", 0.7989, 0.172, 0.1623], ["O", 0.4774, 0.2168, 0.7914], ["Zr", 0.435, 0.5528, 0.6795], ["Zr", 0.3496, 0.9995, 0.0253], ["O", 0.9518, 0.1312, 0.3607], ["Zr", 0.5968, 0.6018, 0.1309], ["O", 0.6765, 0.8165, 0.8023], ["Zr", 0.7805, 0.1256, 0.6523], ["O", 0.2865, 0.1209, 0.9111], ["O", 0.0568, 0.0235, 0.6149], ["Zr", 0.6106, 0.901, 0.135], ["O", 0.965, 0.1989, 0.92], ["O", 0.4124, 0.0549, 0.491], ["Zr", 0.5743, 0.418, 0.4611], ["O", 0.483, 0.8903, 0.9725], ["O", 0.2509, 0.9237, 0.694], ["O", 0.2465, 0.5839, 0.6815], ["O", 0.2222, 0.3353, 0.9908], ["O", 0.3788, 0.4423, 0.8263], ["O", 0.739, 0.7225, 0.3493], ["Zr", 0.4937, 0.1831, 0.614], ["O", 0.57, 0.4294, 0.0817], ["O", 0.5706, 0.932, 0.3356], ["O", 0.7986, 0.9789, 0.522], ["Zr", 0.5359, 0.7407, 0.8858], ["Zr", 0.1794, 0.7969, 0.3316], ["La", 0.0941, 0.052, 0.8341], ["O", 0.1476, 0.4169, 0.4658], ["O", 0.2988, 0.1495, 0.2596], ["O", 0.8202, 0.7481, 0.6181], ["O", 0.7711, 0.5342, 0.1542], ["O", 0.4667, 0.6207, 0.0004], ["O", 0.7987, 0.4548, 0.8322], ["Zr", 0.7186, 0.343, 0.1457]]}, "structure_after_r2scan": {"lattice_angstrom": [[11.196, 0.143, 0.128], [0.143, 11.246, 0.066], [0.128, 0.066, 11.094]], "sites_fractional": [["O", 0.2224, 0.8904, 0.9368], ["Zr", 0.9205, 0.5521, 0.0066], ["Zr", 0.2338, 0.0524, 0.5655], ["Zr", 0.6803, 0.8764, 0.6286], ["O", 0.9464, 0.6329, 0.2982], ["O", 0.0459, 0.9023, 0.2143], ["O", 0.3082, 0.1939, 0.6469], ["Zr", 0.0596, 0.2998, 0.0614], ["Zr", 0.9584, 0.8787, 0.5905], ["Zr", 0.7871, 0.5806, 0.6928], ["O", 0.7726, 0.9284, 0.2161], ["O", 0.5225, 0.3856, 0.6355], ["Zr", 0.296, 0.276, 0.8195], ["Zr", 0.1167, 0.0898, 0.2643], ["O", 0.9258, 0.7362, 0.0786], ["O", 0.6553, 0.2324, 0.0117], ["O", 0.1043, 0.1191, 0.0891], ["O", 0.8466, 0.9585, 0.7419], ["Zr", 0.5319, 0.7254, 0.3947], ["O", 0.725, 0.9688, 0.991], ["Zr", 0.0989, 0.8135, 0.0533], ["La", 0.7415, 0.0981, 0.3429], ["O", 0.464, 0.5706, 0.5026], ["O", 0.0637, 0.4936, 0.1136], ["O", 0.4824, 0.0325, 0.1505], ["O", 0.1642, 0.1918, 0.4512], ["O", 0.9804, 0.9132, 0.9404], ["Zr", 0.9459, 0.3348, 0.7811], ["O", 0.9367, 0.4259, 0.3638], ["Zr", 0.2203, 0.7649, 0.7759], ["O", 0.2033, 0.9725, 0.3989], ["O", 0.1732, 0.6925, 0.1827], ["Zr", 0.8901, 0.8036, 0.272], ["O", 0.2686, 0.9266, 0.1796], ["O", 0.6661, 0.2188, 0.5293], ["O", 0.1463, 0.6795, 0.9272], ["O", 0.5911, 0.5553, 0.3163], ["Zr", 0.7927, 0.5458, 0.3477], ["O", 0.8789, 0.3736, 0.053], ["O", 0.1512, 0.6452, 0.421], ["O", 0.5229, 0.7544, 0.2053], ["O", 0.5586, 0.7841, 0.5592], ["Zr", 0.1092, 0.5717, 0.5823], ["O", 0.4421, 0.3015, 0.4278], ["O", 0.611, 0.0432, 0.6642], ["O", 0.272, 0.4548, 0.2456], ["La", 0.2726, 0.5297, 0.0278], ["O", 0.9575, 0.5014, 0.6483], ["O", 0.3613, 0.8036, 0.3772], ["La", 0.5959, 0.3653, 0.8589], ["O", 0.7025, 0.352, 0.3239], ["O", 0.1205, 0.2674, 0.7626], ["Zr", 0.7956, 0.1298, 0.981], ["O", 0.8604, 0.6571, 0.8596], ["O", 0.0775, 0.7471, 0.6581], ["O", 0.997, 0.8329, 0.4207], ["O", 0.9121, 0.2515, 0.6068], ["O", 0.7728, 0.2063, 0.8039], ["O", 0.5979, 0.587, 0.7642], ["Zr", 0.0037, 0.2806, 0.4495], ["O", 0.0988, 0.2906, 0.2503], ["O", 0.7275, 0.515, 0.5245], ["O", 0.02, 0.448, 0.8947], ["O", 0.3952, 0.7188, 0.7747], ["O", 0.6758, 0.7398, 0.0245], ["Zr", 0.8233, 0.8293, 0.9116], ["Zr", 0.3957, 0.9866, 0.3213], ["Zr", 0.281, 0.3068, 0.3504], ["Zr", 0.0957, 0.5161, 0.2931], ["O", 0.8115, 0.1735, 0.1574], ["O", 0.4777, 0.2154, 0.7895], ["Zr", 0.436, 0.5518, 0.6824], ["Zr", 0.3474, 0.9962, 0.0281], ["O", 0.9533, 0.1339, 0.3616], ["Zr", 0.5973, 0.6035, 0.1308], ["O", 0.6725, 0.8166, 0.7995], ["Zr", 0.7813, 0.1253, 0.6481], ["O", 0.2896, 0.1181, 0.9095], ["O", 0.0541, 0.0242, 0.6214], ["Zr", 0.6099, 0.8984, 0.1367], ["O", 0.9618, 0.2012, 0.924], ["O", 0.4098, 0.0558, 0.4915], ["Zr", 0.5762, 0.4167, 0.4599], ["O", 0.48, 0.8868, 0.9738], ["O", 0.248, 0.9259, 0.699], ["O", 0.249, 0.5851, 0.6804], ["O", 0.2201, 0.3349, 0.9889], ["O", 0.3795, 0.4408, 0.83], ["O", 0.7374, 0.7243, 0.353], ["Zr", 0.4927, 0.1824, 0.6108], ["O", 0.5802, 0.4337, 0.0761], ["O", 0.5699, 0.9309, 0.3356], ["O", 0.8019, 0.9799, 0.517], ["Zr", 0.5339, 0.7382, 0.8852], ["Zr", 0.1819, 0.8011, 0.3295], ["La", 0.0975, 0.0544, 0.841], ["O", 0.1451, 0.4195, 0.462], ["O", 0.3002, 0.1499, 0.263], ["O", 0.824, 0.7478, 0.6174], ["O", 0.7736, 0.5391, 0.154], ["O", 0.4637, 0.6239, 0.0068], ["O", 0.7894, 0.4391, 0.8069], ["Zr", 0.7257, 0.3441, 0.1429]]}, "run_times": ["r²SCAN and HSE06 on the channel's crystal in our DFT code (8 atoms): 40 s on 16 vCPUs (AMD EPYC).", "melt, quench and vibrations of the glass with PET-MAD, 6 runs (103 atoms): 1,222 to 3,414 s each on 4 vCPUs (AMD EPYC, Intel Xeon).", "r²SCAN relaxation of the glass in our DFT code, 6 runs (103 atoms): 112 to 885 s each on 16 vCPUs (AMD EPYC, Intel Xeon).", "levels of the glass in our DFT code, once with HSE06 and twice with dielectric-dependent PBE0, 6 runs (103 atoms): 249 to 346 s each on 16 vCPUs (AMD EPYC, Intel Xeon).", "melt and quench of the insulator on the channel with PET-MAD, 10 runs (219 atoms): 599 to 1,039 s each on 16 vCPUs (AMD EPYC, Intel Xeon).", "r²SCAN relaxation of the stack in our DFT code, 10 runs (219 atoms): 155 to 654 s each on 16 vCPUs (Intel Xeon)."]}